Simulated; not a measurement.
{"formula": "Sr(SCN)2", "space_group": "C2/c", "property": "vacancy", "of": {"defect": "S vacancy", "charge": 0}, "method": {"name": "r²SCAN supercell, relaxed in a fixed cell", "program": "dft", "known_error": "In 25 pure metals the vacancy's energy was 0.3 eV from the measured one on average and up to 1.1 eV off, and five vacancies other than O's in compounds with a gap were 0.2 to 1.1 eV too low; no alloy or metallic compound was checked, and of magnetic compounds only two oxides, whose O vacancies were 0.3 and 0.9 eV too high."}, "notes": ["It is in a supercell of 84 atoms that repeats every 10.0 Å.", "Only the neutral defect was calculated, though in a crystal with a gap a charged one may cost less.", "The remaining notes are on the crystal's structure and ground state.", "The gap in r²SCAN is typically 20 to 30% too narrow, by our tests."], "caution": "Some of these results are doubtful; see the notes after them.", "structure": {"cell": {"a": 10.012, "b": 6.613, "c": 8.127, "beta": 90.42}, "sites": [["Sr", "4e", 0, 0.095, 0.25], ["C", "8f", 0.1182, 0.3594, 0.8957], ["N", "8f", 0.0592, 0.2187, 0.9467], ["S", "8f", 0.2012, 0.4502, 0.3228]], "relaxed_in": "r²SCAN", "starting_structure": "a measured one from the Crystallography Open Database"}, "values": {"formation_energy_with_its_atom_put_in_its_element_eV": 1.48, "the_same_with_no_atom_moved_eV": 1.57, "element_as": "orthorhombic S₈ (space group Fddd)", "change_of_net_moment_muB": 0.0}, "ground_state": {"method": "r²SCAN", "program": "dft", "energy_above_hull_meV_per_atom": 144, "magnetic_order": "none"}, "notes_on_the_results": {"notes": ["Relaxing moves the nearest atom, C, by 0.13 Å inwards. The only distance that shortens by 0.4 Å or more, to under 3.6 Å, is C–Sr, from 3.97 to 3.29 Å.", "The crystal's gap in r²SCAN is 4.24 eV, and the vacancy leaves no level deep in it, and no free electrons or holes. Its filled levels lie in the valence band or near it, so any electrons that it frees lie that low, which doesn't rule out a deep donor.", "A learned potential (PET-OMat) gave DFT its first guess. It also pushed the atoms around this vacancy to look for other minima, and the lowest that it reached in that way led DFT to the same energy as another starting structure. From the undistorted crystal, DFT reached the same energy.", "The crystal lies above a mixture that has elemental S, so S's chemical potential in it may be above the element's, which would raise the energy by as much."]}, "run_times": {"this_property": ["The learned potential PET-OMat, relaxations of a supercell with a vacancy (83 atoms, 1 defect position): 2.6 min on 16 vCPUs (AMD EPYC).", "r²SCAN relaxation in a fixed cell, 4 runs (4 k-points): from 25 s (83 atoms, 6 steps) to 50 s (83 atoms, 8 steps) on 16 vCPUs (AMD EPYC), summing to 2.6 min.", "r²SCAN single point, 8 runs (83 atoms): from 16 s (4 k-points) to 32 s (4 k-points, spin-polarised) on 16 vCPUs (AMD EPYC), summing to 3.6 min.", "r²SCAN single point, 2 runs (14 atoms): 6 s (72 k-points) and 10 s (24 k-points) on 4 vCPUs (Intel Xeon).", "Together these used 2.4 vCPU-hours.", "Its runs, timed or not, include those on the perfect crystal, but not any shared ones behind its element's energy."]}}